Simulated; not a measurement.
{"material": "amorphous TbYO₃ on GaN", "family": "amorphous insulators on GaN and silicon carbide", "design": {"channel": "GaN", "host": "Tb", "guest": "Y", "share": 0.5, "nitrogen": 0}, "what": "one periodic stack of amorphous TbYO₃ and GaN(0001), with two interfaces", "formula": "Ga120Tb20Y20H18N120O69", "method": "Quenched from the melt with the learned potential PET-MAD, and partly relaxed in r²SCAN (our DFT code) with the channel's inner planes held. The barriers use this stack's line-up, HSE06 edges for the channel, and dielectric-dependent PBE0 edges for the vibrating glass. The channel is two mirrored halves, whose backs are capped with hydrogen and face each other across a gap.", "check_against_measurements": {"summary": "Barriers for holes were compared with 18 photoemission values from three groups, mostly of simple oxides on GaN. A change of insulator within one group's values was 0.63 eV off, against 1.03 eV for predicting no change, but among the metal oxides alone it was hardly better than predicting no change. Barriers for electrons failed the same check (1.6 eV off, no better than no change), and oxynitrides, the interface's own dipole and the other properties are unchecked.", "properties": {"barrier for holes": {"bar": "missed, with an error in a change of 0.63 eV, where 0.5 was allowed and predicting no change gives 1.03", "least_change_taken_as_resolved": "0.65 eV"}}, "failed": {"barrier for electrons": "an error in a change of 1.63 eV, against a bar of 0.50 and 1.60 for predicting no change"}}, "known_limit": "Against 12 measured cases on GaN and SiC, ten of this method's conduction edges were within about 0.8 eV, as often high as low. MgO's was about 3 eV too low, and that of an oxide of Al and Ti 1.5 eV too high. So a change in the barrier for electrons between insulators was no better than predicting none. Where our DFT code holds a lanthanide's 4f shell in the core, it uses pslibrary's PAW files with an added f projector. That projector was set by agreement with VASP, so a repeat in VASP isn't wholly independent.", "caveats": ["The learned potential treated Tb as Y. DFT has Tb with its 4f shell in the core, so the edges leave out any 4f levels.", "By our own rule, a cell is partly crystallised if its cations' strongest Bragg peak is over half a perfect crystal's. Glassy ones have 0.15 to 0.4 of it, and some lie between.", "The hybrid's gaps of these glasses can miss those of real films by about 2 eV either way. Silica's is 9.9 eV against a measured 8.9 (Afanas'ev and Stesmans, 2000), and MgO's barriers on GaN are 2.3 eV for holes and 0.1 for electrons, against a measured 1.2 and 2.8 (Supardan and colleagues, 2019)."], "quench_ps": 13.8, "partly_crystallised": false, "strongest_bragg_peak_of_the_cations": 0.468, "barriers_ev": {"electrons": 1.479, "holes": 0.994}, "r2scan_gap_at_one_k_point_ev": 1.821, "largest_force_left_ev_angstrom": 0.542, "structure_from_learned_potential": {"lattice_angstrom": [[9.567, 5.524, 0.0], [-9.567, 5.524, 0.0], [0.0, 0.0, 45.957]], "sites_fractional": [["Ga", 0.0007, 0.5018, 0.6031], ["Ga", 0.1658, 0.8383, 0.6118], ["Ga", 0.0034, 0.004, 0.6114], ["Ga", 0.1685, 0.3346, 0.6108], ["Ga", 0.3351, 0.6668, 0.6122], ["Ga", 0.3393, 0.1716, 0.6164], ["Ga", 0.5008, 0.4994, 0.6092], ["Ga", 0.6677, 0.8349, 0.6029], ["Ga", 0.504, 0.0044, 0.6106], ["Ga", 0.6703, 0.3353, 0.61], ["Ga", 0.8375, 0.6734, 0.6109], ["Ga", 0.833, 0.1683, 0.6114], ["N", 0.1698, 0.6707, 0.5974], ["N", 0.3347, 0.0032, 0.5981], ["N", 0.1715, 0.169, 0.5978], ["N", 0.3339, 0.5025, 0.5965], ["N", 0.4989, 0.833, 0.5964], ["N", 0.5021, 0.3332, 0.5968], ["N", 0.669, 0.6682, 0.5957], ["N", 0.8356, 0.0029, 0.5964], ["N", 0.6697, 0.1688, 0.5959], ["N", 0.836, 0.5064, 0.5957], ["N", 0.0018, 0.8378, 0.5964], ["N", 0.0005, 0.3339, 0.5962], ["Ga", 0.169, 0.6694, 0.5538], ["Ga", 0.3334, 0.0018, 0.5553], ["Ga", 0.1688, 0.1669, 0.5552], ["Ga", 0.3331, 0.5003, 0.5542], ["Ga", 0.4981, 0.8334, 0.5534], ["Ga", 0.4989, 0.3315, 0.5546], ["Ga", 0.6669, 0.6651, 0.553], ["Ga", 0.8358, 0.0021, 0.5534], ["Ga", 0.667, 0.1668, 0.554], ["Ga", 0.8318, 0.5005, 0.5531], ["Ga", 0.0006, 0.8342, 0.5543], ["Ga", 0.0003, 0.3318, 0.5533], ["N", 0.0, 0.5, 0.5401], ["N", 0.1667, 0.8333, 0.5401], ["N", 0.0, 0.0, 0.5401], ["N", 0.1667, 0.3333, 0.5401], ["N", 0.3333, 0.6667, 0.5401], ["N", 0.3333, 0.1667, 0.5401], ["N", 0.5, 0.5, 0.5401], ["N", 0.6667, 0.8333, 0.5401], ["N", 0.5, 0.0, 0.5401], ["N", 0.6667, 0.3333, 0.5401], ["N", 0.8333, 0.6667, 0.5401], ["N", 0.8333, 0.1667, 0.5401], ["Ga", 0.0, 0.5, 0.4975], ["Ga", 0.1667, 0.8333, 0.4975], ["Ga", 0.0, 0.0, 0.4975], ["Ga", 0.1667, 0.3333, 0.4975], ["Ga", 0.3333, 0.6667, 0.4975], ["Ga", 0.3333, 0.1667, 0.4975], ["Ga", 0.5, 0.5, 0.4975], ["Ga", 0.6667, 0.8333, 0.4975], ["Ga", 0.5, 0.0, 0.4975], ["Ga", 0.6667, 0.3333, 0.4975], ["Ga", 0.8333, 0.6667, 0.4975], ["Ga", 0.8333, 0.1667, 0.4975], ["N", 0.1667, 0.6667, 0.4836], ["N", 0.3333, 1.0, 0.4836], ["N", 0.1667, 0.1667, 0.4836], ["N", 0.3333, 0.5, 0.4836], ["N", 0.5, 0.8333, 0.4836], ["N", 0.5, 0.3333, 0.4836], ["N", 0.6667, 0.6667, 0.4836], ["N", 0.8333, 1.0, 0.4836], ["N", 0.6667, 0.1667, 0.4836], ["N", 0.8333, 0.5, 0.4836], ["N", 0.0, 0.8333, 0.4836], ["N", 1.0, 0.3333, 0.4836], ["Ga", 0.1667, 0.6667, 0.441], ["Ga", 0.3333, 1.0, 0.441], ["Ga", 0.1667, 0.1667, 0.441], ["Ga", 0.3333, 0.5, 0.441], ["Ga", 0.5, 0.8333, 0.441], ["Ga", 0.5, 0.3333, 0.441], ["Ga", 0.6667, 0.6667, 0.441], ["Ga", 0.8333, 1.0, 0.441], ["Ga", 0.6667, 0.1667, 0.441], ["Ga", 0.8333, 0.5, 0.441], ["Ga", 0.0, 0.8333, 0.441], ["Ga", 1.0, 0.3333, 0.441], ["N", 0.0, 0.5, 0.4271], ["N", 0.1667, 0.8333, 0.4271], ["N", 0.0, 0.0, 0.4271], ["N", 0.1667, 0.3333, 0.4271], ["N", 0.3333, 0.6667, 0.4271], ["N", 0.3333, 0.1667, 0.4271], ["N", 0.5, 0.5, 0.4271], ["N", 0.6667, 0.8333, 0.4271], ["N", 0.5, 0.0, 0.4271], ["N", 0.6667, 0.3333, 0.4271], ["N", 0.8333, 0.6667, 0.4271], ["N", 0.8333, 0.1667, 0.4271], ["Ga", 0.0, 0.5, 0.3845], ["Ga", 0.1667, 0.8333, 0.3845], ["Ga", 0.0, 0.0, 0.3845], ["Ga", 0.1667, 0.3333, 0.3845], ["Ga", 0.3333, 0.6667, 0.3845], ["Ga", 0.3333, 0.1667, 0.3845], ["Ga", 0.5, 0.5, 0.3845], ["Ga", 0.6667, 0.8333, 0.3845], ["Ga", 0.5, 0.0, 0.3845], ["Ga", 0.6667, 0.3333, 0.3845], ["Ga", 0.8333, 0.6667, 0.3845], ["Ga", 0.8333, 0.1667, 0.3845], ["N", 0.1667, 0.6667, 0.3705], ["N", 0.3333, 1.0, 0.3705], ["N", 0.1667, 0.1667, 0.3705], ["N", 0.3333, 0.5, 0.3705], ["N", 0.5, 0.8333, 0.3705], ["N", 0.5, 0.3333, 0.3705], ["N", 0.6667, 0.6667, 0.3705], ["N", 0.8333, 1.0, 0.3705], ["N", 0.6667, 0.1667, 0.3705], ["N", 0.8333, 0.5, 0.3705], ["N", 0.0, 0.8333, 0.3705], ["N", 1.0, 0.3333, 0.3705], ["H", 0.3333, 1.0, 0.3483], ["H", 0.1667, 0.1667, 0.3483], ["H", 0.3333, 0.5, 0.3483], ["H", 0.5, 0.8333, 0.3483], ["H", 0.6667, 0.6667, 0.3483], ["H", 0.6667, 0.1667, 0.3483], ["H", 0.8333, 0.5, 0.3483], ["H", 0.0, 0.8333, 0.3483], ["H", 1.0, 0.3333, 0.3483], ["Ga", 0.002, 0.4944, 0.9999], ["Ga", 0.156, 0.8262, 0.9975], ["Ga", 0.0022, 0.0109, 0.9995], ["Ga", 0.1633, 0.3326, 0.0092], ["Ga", 0.3366, 0.6721, 0.9989], ["Ga", 0.3367, 0.1625, 0.9984], ["Ga", 0.4816, 0.4833, 0.0011], ["Ga", 0.6669, 0.8287, 0.9982], ["Ga", 0.4966, 0.0021, 0.9973], ["Ga", 0.6658, 0.3366, 0.002], ["Ga", 0.8294, 0.6668, 0.9986], ["Ga", 0.8163, 0.1516, 0.9999], ["N", 0.1655, 0.665, 0.013], ["N", 0.3253, 0.9923, 0.0128], ["N", 0.1729, 0.1694, 0.0145], ["N", 0.3273, 0.5027, 0.0156], ["N", 0.504, 0.838, 0.0128], ["N", 0.4941, 0.3267, 0.0154], ["N", 0.6561, 0.6551, 0.0127], ["N", 0.8306, 0.9937, 0.0144], ["N", 0.6591, 0.1664, 0.0145], ["N", 0.8392, 0.5045, 0.0137], ["N", 0.9952, 0.8369, 0.0126], ["N", 0.9899, 0.3221, 0.0142], ["Ga", 0.1671, 0.6673, 0.0557], ["Ga", 0.3326, 0.9986, 0.0554], ["Ga", 0.1679, 0.1645, 0.0574], ["Ga", 0.335, 0.5029, 0.0579], ["Ga", 0.5015, 0.8351, 0.0555], ["Ga", 0.4989, 0.332, 0.057], ["Ga", 0.6659, 0.6657, 0.0557], ["Ga", 0.8328, 0.9986, 0.0564], ["Ga", 0.6647, 0.1658, 0.0565], ["Ga", 0.8344, 0.5014, 0.0562], ["Ga", 0.9997, 0.8336, 0.0555], ["Ga", 0.9962, 0.3319, 0.0575], ["N", 0.0, 0.5, 0.0704], ["N", 0.1667, 0.8333, 0.0704], ["N", 0.0, 0.0, 0.0704], ["N", 0.1667, 0.3333, 0.0704], ["N", 0.3333, 0.6667, 0.0704], ["N", 0.3333, 0.1667, 0.0704], ["N", 0.5, 0.5, 0.0704], ["N", 0.6667, 0.8333, 0.0704], ["N", 0.5, 0.0, 0.0704], ["N", 0.6667, 0.3333, 0.0704], ["N", 0.8333, 0.6667, 0.0704], ["N", 0.8333, 0.1667, 0.0704], ["Ga", 0.0, 0.5, 0.113], ["Ga", 0.1667, 0.8333, 0.113], ["Ga", 0.0, 0.0, 0.113], ["Ga", 0.1667, 0.3333, 0.113], ["Ga", 0.3333, 0.6667, 0.113], ["Ga", 0.3333, 0.1667, 0.113], ["Ga", 0.5, 0.5, 0.113], ["Ga", 0.6667, 0.8333, 0.113], ["Ga", 0.5, 0.0, 0.113], ["Ga", 0.6667, 0.3333, 0.113], ["Ga", 0.8333, 0.6667, 0.113], ["Ga", 0.8333, 0.1667, 0.113], ["N", 0.1667, 0.6667, 0.127], ["N", 0.3333, 1.0, 0.127], ["N", 0.1667, 0.1667, 0.127], ["N", 0.3333, 0.5, 0.127], ["N", 0.5, 0.8333, 0.127], ["N", 0.5, 0.3333, 0.127], ["N", 0.6667, 0.6667, 0.127], ["N", 0.8333, 1.0, 0.127], ["N", 0.6667, 0.1667, 0.127], ["N", 0.8333, 0.5, 0.127], ["N", 0.0, 0.8333, 0.127], ["N", 1.0, 0.3333, 0.127], ["Ga", 0.1667, 0.6667, 0.1695], ["Ga", 0.3333, 1.0, 0.1695], ["Ga", 0.1667, 0.1667, 0.1695], ["Ga", 0.3333, 0.5, 0.1695], ["Ga", 0.5, 0.8333, 0.1695], ["Ga", 0.5, 0.3333, 0.1695], ["Ga", 0.6667, 0.6667, 0.1695], ["Ga", 0.8333, 1.0, 0.1695], ["Ga", 0.6667, 0.1667, 0.1695], ["Ga", 0.8333, 0.5, 0.1695], ["Ga", 0.0, 0.8333, 0.1695], ["Ga", 1.0, 0.3333, 0.1695], ["N", 0.0, 0.5, 0.1835], ["N", 0.1667, 0.8333, 0.1835], ["N", 0.0, 0.0, 0.1835], ["N", 0.1667, 0.3333, 0.1835], ["N", 0.3333, 0.6667, 0.1835], ["N", 0.3333, 0.1667, 0.1835], ["N", 0.5, 0.5, 0.1835], ["N", 0.6667, 0.8333, 0.1835], ["N", 0.5, 0.0, 0.1835], ["N", 0.6667, 0.3333, 0.1835], ["N", 0.8333, 0.6667, 0.1835], ["N", 0.8333, 0.1667, 0.1835], ["Ga", 0.0, 0.5, 0.2261], ["Ga", 0.1667, 0.8333, 0.2261], ["Ga", 0.0, 0.0, 0.2261], ["Ga", 0.1667, 0.3333, 0.2261], ["Ga", 0.3333, 0.6667, 0.2261], ["Ga", 0.3333, 0.1667, 0.2261], ["Ga", 0.5, 0.5, 0.2261], ["Ga", 0.6667, 0.8333, 0.2261], ["Ga", 0.5, 0.0, 0.2261], ["Ga", 0.6667, 0.3333, 0.2261], ["Ga", 0.8333, 0.6667, 0.2261], ["Ga", 0.8333, 0.1667, 0.2261], ["N", 0.1667, 0.6667, 0.24], ["N", 0.3333, 1.0, 0.24], ["N", 0.1667, 0.1667, 0.24], ["N", 0.3333, 0.5, 0.24], ["N", 0.5, 0.8333, 0.24], ["N", 0.5, 0.3333, 0.24], ["N", 0.6667, 0.6667, 0.24], ["N", 0.8333, 1.0, 0.24], ["N", 0.6667, 0.1667, 0.24], ["N", 0.8333, 0.5, 0.24], ["N", 0.0, 0.8333, 0.24], ["N", 1.0, 0.3333, 0.24], ["H", 0.3333, 1.0, 0.2622], ["H", 0.1667, 0.1667, 0.2622], ["H", 0.3333, 0.5, 0.2622], ["H", 0.5, 0.8333, 0.2622], ["H", 0.6667, 0.6667, 0.2622], ["H", 0.6667, 0.1667, 0.2622], ["H", 0.8333, 0.5, 0.2622], ["H", 0.0, 0.8333, 0.2622], ["H", 1.0, 0.3333, 0.2622], ["O", 0.0771, 0.014, 0.8117], ["O", 0.6838, 0.492, 0.9101], ["Tb", 0.1484, 0.2491, 0.81], ["Tb", 0.3443, 0.4991, 0.6754], ["O", 0.2448, 0.5822, 0.8613], ["Tb", 0.6068, 0.9213, 0.8072], ["O", 0.3576, 0.6798, 0.9597], ["Y", 0.5613, 0.4694, 0.8122], ["O", 0.1718, 0.2454, 0.8572], ["O", 0.6659, 0.377, 0.9639], ["O", 0.7942, 0.9367, 0.8372], ["Y", 0.0946, 0.0286, 0.7493], ["O", 0.375, 0.825, 0.7929], ["O", 0.9854, 0.8182, 0.7666], ["O", 0.0293, 0.1869, 0.7647], ["O", 0.8216, 0.3933, 0.8505], ["O", 0.8424, 0.1693, 0.6507], ["O", 0.7047, 0.3518, 0.6488], ["O", 0.4686, 0.9976, 0.9573], ["Tb", 0.3067, 0.1305, 0.8653], ["O", 0.2175, 0.7467, 0.7169], ["O", 0.9948, 0.5629, 0.8988], ["O", 0.8923, 0.1963, 0.8759], ["O", 0.4947, 0.6522, 0.9057], ["O", 0.7593, 0.0985, 0.963], ["Tb", 0.6728, 0.5049, 0.6747], ["O", 0.7463, 0.8817, 0.7751], ["Tb", 0.1765, 0.867, 0.8038], ["Tb", 0.8095, 0.5795, 0.8701], ["Y", 0.0251, 0.415, 0.8663], ["O", 0.5887, 0.9366, 0.8861], ["O", 0.7469, 0.2751, 0.9148], ["O", 0.3479, 0.4437, 0.8006], ["Tb", 0.4883, 0.1441, 0.7938], ["O", 0.5201, 0.0004, 0.6498], ["O", 0.4121, 0.2454, 0.8254], ["O", 0.4263, 0.2818, 0.7474], ["Tb", 0.5425, 0.8737, 0.9338], ["Y", 0.4099, 0.8839, 0.7447], ["O", 0.1369, 0.3718, 0.9146], ["O", 0.8676, 0.2147, 0.7099], ["Y", 0.676, 0.4221, 0.7444], ["Y", 0.5441, 0.2662, 0.9265], ["O", 0.5624, 0.0649, 0.8309], ["Tb", 0.6756, 0.1772, 0.6774], ["Tb", 0.9307, 0.8842, 0.9326], ["O", 0.5089, 0.5099, 0.6486], ["O", 0.6141, 0.5716, 0.7665], ["Tb", 0.5917, 0.5871, 0.9392], ["Y", 0.3683, 0.4737, 0.8745], ["Tb", 0.265, 0.5986, 0.8049], ["Y", 0.2799, 0.9542, 0.9305], ["Y", 0.8649, 0.8326, 0.805], ["Y", 0.3304, 0.8485, 0.6749], ["Y", 0.0497, 0.3677, 0.741], ["Y", 0.9921, 0.8507, 0.6797], ["Tb", 0.7699, 0.043, 0.7422], ["O", 0.8337, 0.6392, 0.7143], ["Y", 0.6766, 0.1621, 0.8711], ["O", 0.5847, 0.555, 0.8561], ["Tb", 0.6539, 0.7837, 0.8709], ["O", 0.4144, 0.4318, 0.9629], ["O", 0.1526, 0.8322, 0.6518], ["O", 0.669, 0.8004, 0.9583], ["O", 0.5818, 0.8508, 0.7269], ["O", 0.5239, 0.5488, 0.7084], ["O", 0.6109, 0.0616, 0.7681], ["O", 0.0533, 0.3926, 0.8163], ["O", 0.1639, 0.3423, 0.6504], ["O", 0.8946, 0.9513, 0.7164], ["O", 0.1387, 0.0343, 0.9059], ["Tb", 0.3828, 0.1718, 0.7024], ["O", 0.6624, 0.3565, 0.7901], ["O", 0.8599, 0.792, 0.8844], ["O", 0.0108, 0.4659, 0.9601], ["O", 0.0861, 0.6491, 0.7923], ["O", 0.9924, 0.0047, 0.6513], ["O", 0.8234, 0.6741, 0.9577], ["O", 0.8987, 0.4501, 0.7529], ["O", 0.8454, 0.9967, 0.9116], ["O", 0.1187, 0.8037, 0.9576], ["O", 0.4624, 0.0272, 0.7053], ["Y", 0.7041, 0.7409, 0.7329], ["O", 0.4549, 0.1021, 0.8925], ["Tb", 0.1901, 0.5895, 0.9281], ["Y", 0.3875, 0.4561, 0.7485], ["O", 0.623, 0.321, 0.703], ["O", 0.0311, 0.0738, 0.9608], ["O", 0.29, 0.9992, 0.7676], ["O", 0.3365, 0.6715, 0.6526], ["Y", 0.8577, 0.5061, 0.9377], ["Tb", 0.8862, 0.4614, 0.8046], ["Tb", 0.0294, 0.6727, 0.743], ["O", 0.8348, 0.6825, 0.6505], ["O", 0.2427, 0.5381, 0.758], ["O", 0.2465, 0.9169, 0.8482], ["O", 0.4918, 0.7445, 0.8362], ["O", 0.3873, 0.3173, 0.9018], ["Tb", 0.8933, 0.2049, 0.9282], ["O", 0.3406, 0.1527, 0.9576], ["Y", 0.3764, 0.832, 0.8647], ["O", 0.3206, 0.8007, 0.9104], ["Y", 0.0067, 0.1758, 0.6786], ["Y", 0.966, 0.0474, 0.8709], ["Y", 0.2285, 0.2463, 0.9355], ["O", 0.1651, 0.0048, 0.7079], ["O", 0.8222, 0.6236, 0.8209], ["O", 0.2, 0.3471, 0.7107], ["O", 0.3601, 0.186, 0.6557]]}, "structure_after_r2scan": {"lattice_angstrom": [[9.567, 5.524, 0.0], [-9.567, 5.524, 0.0], [0.0, 0.0, 45.957]], "sites_fractional": [["Ga", 0.0011, 0.5012, 0.6036], ["Ga", 0.1664, 0.8363, 0.6121], ["Ga", 0.005, 0.0043, 0.6119], ["Ga", 0.1702, 0.3358, 0.6106], ["Ga", 0.3357, 0.668, 0.6119], ["Ga", 0.3382, 0.1694, 0.6163], ["Ga", 0.5, 0.4985, 0.6095], ["Ga", 0.668, 0.8348, 0.6035], ["Ga", 0.5046, 0.0043, 0.6113], ["Ga", 0.6698, 0.3339, 0.6109], ["Ga", 0.8377, 0.6732, 0.6115], ["Ga", 0.8341, 0.1681, 0.6113], ["N", 0.1696, 0.6695, 0.597], ["N", 0.335, 0.0019, 0.5981], ["N", 0.1722, 0.1694, 0.5977], ["N", 0.3353, 0.5037, 0.5963], ["N", 0.5003, 0.8341, 0.5963], ["N", 0.502, 0.3323, 0.5971], ["N", 0.669, 0.6677, 0.5961], ["N", 0.8366, 0.0023, 0.5966], ["N", 0.6704, 0.1689, 0.5961], ["N", 0.8356, 0.5053, 0.5964], ["N", 0.0023, 0.8373, 0.5967], ["N", 0.0012, 0.3339, 0.5961], ["Ga", 0.1688, 0.6692, 0.5538], ["Ga", 0.3335, 0.0016, 0.5555], ["Ga", 0.1689, 0.1669, 0.5553], ["Ga", 0.3334, 0.5005, 0.5542], ["Ga", 0.4983, 0.8337, 0.5536], ["Ga", 0.4989, 0.3313, 0.5549], ["Ga", 0.6669, 0.6651, 0.5534], ["Ga", 0.8359, 0.002, 0.5537], ["Ga", 0.6669, 0.1669, 0.5543], ["Ga", 0.8317, 0.5004, 0.5536], ["Ga", 0.0007, 0.8342, 0.5546], ["Ga", 0.0004, 0.3319, 0.5534], ["N", 0.0, 0.5, 0.5401], ["N", 0.1667, 0.8333, 0.5401], ["N", 0.0, 0.0, 0.5401], ["N", 0.1667, 0.3333, 0.5401], ["N", 0.3333, 0.6667, 0.5401], ["N", 0.3333, 0.1667, 0.5401], ["N", 0.5, 0.5, 0.5401], ["N", 0.6667, 0.8333, 0.5401], ["N", 0.5, 0.0, 0.5401], ["N", 0.6667, 0.3333, 0.5401], ["N", 0.8333, 0.6667, 0.5401], ["N", 0.8333, 0.1667, 0.5401], ["Ga", 0.0, 0.5, 0.4975], ["Ga", 0.1667, 0.8333, 0.4975], ["Ga", 0.0, 0.0, 0.4975], ["Ga", 0.1667, 0.3333, 0.4975], ["Ga", 0.3333, 0.6667, 0.4975], ["Ga", 0.3333, 0.1667, 0.4975], ["Ga", 0.5, 0.5, 0.4975], ["Ga", 0.6667, 0.8333, 0.4975], ["Ga", 0.5, 0.0, 0.4975], ["Ga", 0.6667, 0.3333, 0.4975], ["Ga", 0.8333, 0.6667, 0.4975], ["Ga", 0.8333, 0.1667, 0.4975], ["N", 0.1667, 0.6667, 0.4836], ["N", 0.3333, 1.0, 0.4836], ["N", 0.1667, 0.1667, 0.4836], ["N", 0.3333, 0.5, 0.4836], ["N", 0.5, 0.8333, 0.4836], ["N", 0.5, 0.3333, 0.4836], ["N", 0.6667, 0.6667, 0.4836], ["N", 0.8333, 1.0, 0.4836], ["N", 0.6667, 0.1667, 0.4836], ["N", 0.8333, 0.5, 0.4836], ["N", 0.0, 0.8333, 0.4836], ["N", 1.0, 0.3333, 0.4836], ["Ga", 0.1667, 0.6667, 0.441], ["Ga", 0.3333, 1.0, 0.441], ["Ga", 0.1667, 0.1667, 0.441], ["Ga", 0.3333, 0.5, 0.441], ["Ga", 0.5, 0.8333, 0.441], ["Ga", 0.5, 0.3333, 0.441], ["Ga", 0.6667, 0.6667, 0.441], ["Ga", 0.8333, 1.0, 0.441], ["Ga", 0.6667, 0.1667, 0.441], ["Ga", 0.8333, 0.5, 0.441], ["Ga", 0.0, 0.8333, 0.441], ["Ga", 1.0, 0.3333, 0.441], ["N", 0.0, 0.5, 0.4271], ["N", 0.1667, 0.8333, 0.4271], ["N", 0.0, 0.0, 0.4271], ["N", 0.1667, 0.3333, 0.4271], ["N", 0.3333, 0.6667, 0.4271], ["N", 0.3333, 0.1667, 0.4271], ["N", 0.5, 0.5, 0.4271], ["N", 0.6667, 0.8333, 0.4271], ["N", 0.5, 0.0, 0.4271], ["N", 0.6667, 0.3333, 0.4271], ["N", 0.8333, 0.6667, 0.4271], ["N", 0.8333, 0.1667, 0.4271], ["Ga", 0.0, 0.5, 0.3845], ["Ga", 0.1667, 0.8333, 0.3845], ["Ga", 0.0, 0.0, 0.3845], ["Ga", 0.1667, 0.3333, 0.3845], ["Ga", 0.3333, 0.6667, 0.3845], ["Ga", 0.3333, 0.1667, 0.3845], ["Ga", 0.5, 0.5, 0.3845], ["Ga", 0.6667, 0.8333, 0.3845], ["Ga", 0.5, 0.0, 0.3845], ["Ga", 0.6667, 0.3333, 0.3845], ["Ga", 0.8333, 0.6667, 0.3845], ["Ga", 0.8333, 0.1667, 0.3845], ["N", 0.1667, 0.6667, 0.3705], ["N", 0.3333, 1.0, 0.3705], ["N", 0.1667, 0.1667, 0.3705], ["N", 0.3333, 0.5, 0.3705], ["N", 0.5, 0.8333, 0.3705], ["N", 0.5, 0.3333, 0.3705], ["N", 0.6667, 0.6667, 0.3705], ["N", 0.8333, 1.0, 0.3705], ["N", 0.6667, 0.1667, 0.3705], ["N", 0.8333, 0.5, 0.3705], ["N", 0.0, 0.8333, 0.3705], ["N", 1.0, 0.3333, 0.3705], ["H", 0.3333, 1.0, 0.3483], ["H", 0.1667, 0.1667, 0.3483], ["H", 0.3333, 0.5, 0.3483], ["H", 0.5, 0.8333, 0.3483], ["H", 0.6667, 0.6667, 0.3483], ["H", 0.6667, 0.1667, 0.3483], ["H", 0.8333, 0.5, 0.3483], ["H", 0.0, 0.8333, 0.3483], ["H", 1.0, 0.3333, 0.3483], ["Ga", 0.0082, 0.4992, 0.0004], ["Ga", 0.1595, 0.8318, 0.9976], ["Ga", 0.0042, 0.0128, 0.9984], ["Ga", 0.1655, 0.3339, 0.0077], ["Ga", 0.3386, 0.6736, 0.9991], ["Ga", 0.341, 0.1648, 0.9979], ["Ga", 0.4829, 0.4849, 0.0012], ["Ga", 0.6702, 0.8278, 0.9989], ["Ga", 0.499, 0.0026, 0.998], ["Ga", 0.6683, 0.3387, 0.0019], ["Ga", 0.8332, 0.6666, 0.9984], ["Ga", 0.817, 0.1506, 0.9994], ["N", 0.1697, 0.6708, 0.0134], ["N", 0.3288, 0.9953, 0.013], ["N", 0.1753, 0.1704, 0.0137], ["N", 0.3285, 0.5037, 0.0156], ["N", 0.5074, 0.839, 0.0131], ["N", 0.4968, 0.3285, 0.0153], ["N", 0.6594, 0.6541, 0.0131], ["N", 0.8339, 0.9949, 0.0144], ["N", 0.6621, 0.1681, 0.0142], ["N", 0.8425, 0.505, 0.0138], ["N", 0.9968, 0.8388, 0.0125], ["N", 0.9917, 0.3228, 0.0137], ["Ga", 0.1678, 0.6684, 0.0558], ["Ga", 0.3328, 0.999, 0.0555], ["Ga", 0.1681, 0.1648, 0.0568], ["Ga", 0.3346, 0.5027, 0.0578], ["Ga", 0.5018, 0.8352, 0.0555], ["Ga", 0.4991, 0.3321, 0.0569], ["Ga", 0.6663, 0.6653, 0.0557], ["Ga", 0.8333, 0.9987, 0.0563], ["Ga", 0.6652, 0.1662, 0.0563], ["Ga", 0.8348, 0.5016, 0.0562], ["Ga", 0.9996, 0.834, 0.0553], ["Ga", 0.9965, 0.3317, 0.057], ["N", 0.0, 0.5, 0.0704], ["N", 0.1667, 0.8333, 0.0704], ["N", 0.0, 0.0, 0.0704], ["N", 0.1667, 0.3333, 0.0704], ["N", 0.3333, 0.6667, 0.0704], ["N", 0.3333, 0.1667, 0.0704], ["N", 0.5, 0.5, 0.0704], ["N", 0.6667, 0.8333, 0.0704], ["N", 0.5, 0.0, 0.0704], ["N", 0.6667, 0.3333, 0.0704], ["N", 0.8333, 0.6667, 0.0704], ["N", 0.8333, 0.1667, 0.0704], ["Ga", 0.0, 0.5, 0.113], ["Ga", 0.1667, 0.8333, 0.113], ["Ga", 0.0, 0.0, 0.113], ["Ga", 0.1667, 0.3333, 0.113], ["Ga", 0.3333, 0.6667, 0.113], ["Ga", 0.3333, 0.1667, 0.113], ["Ga", 0.5, 0.5, 0.113], ["Ga", 0.6667, 0.8333, 0.113], ["Ga", 0.5, 0.0, 0.113], ["Ga", 0.6667, 0.3333, 0.113], ["Ga", 0.8333, 0.6667, 0.113], ["Ga", 0.8333, 0.1667, 0.113], ["N", 0.1667, 0.6667, 0.127], ["N", 0.3333, 1.0, 0.127], ["N", 0.1667, 0.1667, 0.127], ["N", 0.3333, 0.5, 0.127], ["N", 0.5, 0.8333, 0.127], ["N", 0.5, 0.3333, 0.127], ["N", 0.6667, 0.6667, 0.127], ["N", 0.8333, 1.0, 0.127], ["N", 0.6667, 0.1667, 0.127], ["N", 0.8333, 0.5, 0.127], ["N", 0.0, 0.8333, 0.127], ["N", 1.0, 0.3333, 0.127], ["Ga", 0.1667, 0.6667, 0.1695], ["Ga", 0.3333, 1.0, 0.1695], ["Ga", 0.1667, 0.1667, 0.1695], ["Ga", 0.3333, 0.5, 0.1695], ["Ga", 0.5, 0.8333, 0.1695], ["Ga", 0.5, 0.3333, 0.1695], ["Ga", 0.6667, 0.6667, 0.1695], ["Ga", 0.8333, 1.0, 0.1695], ["Ga", 0.6667, 0.1667, 0.1695], ["Ga", 0.8333, 0.5, 0.1695], ["Ga", 0.0, 0.8333, 0.1695], ["Ga", 1.0, 0.3333, 0.1695], ["N", 0.0, 0.5, 0.1835], ["N", 0.1667, 0.8333, 0.1835], ["N", 0.0, 0.0, 0.1835], ["N", 0.1667, 0.3333, 0.1835], ["N", 0.3333, 0.6667, 0.1835], ["N", 0.3333, 0.1667, 0.1835], ["N", 0.5, 0.5, 0.1835], ["N", 0.6667, 0.8333, 0.1835], ["N", 0.5, 0.0, 0.1835], ["N", 0.6667, 0.3333, 0.1835], ["N", 0.8333, 0.6667, 0.1835], ["N", 0.8333, 0.1667, 0.1835], ["Ga", 0.0, 0.5, 0.2261], ["Ga", 0.1667, 0.8333, 0.2261], ["Ga", 0.0, 0.0, 0.2261], ["Ga", 0.1667, 0.3333, 0.2261], ["Ga", 0.3333, 0.6667, 0.2261], ["Ga", 0.3333, 0.1667, 0.2261], ["Ga", 0.5, 0.5, 0.2261], ["Ga", 0.6667, 0.8333, 0.2261], ["Ga", 0.5, 0.0, 0.2261], ["Ga", 0.6667, 0.3333, 0.2261], ["Ga", 0.8333, 0.6667, 0.2261], ["Ga", 0.8333, 0.1667, 0.2261], ["N", 0.1667, 0.6667, 0.24], ["N", 0.3333, 1.0, 0.24], ["N", 0.1667, 0.1667, 0.24], ["N", 0.3333, 0.5, 0.24], ["N", 0.5, 0.8333, 0.24], ["N", 0.5, 0.3333, 0.24], ["N", 0.6667, 0.6667, 0.24], ["N", 0.8333, 1.0, 0.24], ["N", 0.6667, 0.1667, 0.24], ["N", 0.8333, 0.5, 0.24], ["N", 0.0, 0.8333, 0.24], ["N", 1.0, 0.3333, 0.24], ["H", 0.3333, 1.0, 0.2622], ["H", 0.1667, 0.1667, 0.2622], ["H", 0.3333, 0.5, 0.2622], ["H", 0.5, 0.8333, 0.2622], ["H", 0.6667, 0.6667, 0.2622], ["H", 0.6667, 0.1667, 0.2622], ["H", 0.8333, 0.5, 0.2622], ["H", 0.0, 0.8333, 0.2622], ["H", 1.0, 0.3333, 0.2622], ["O", 0.1086, 0.0238, 0.8221], ["O", 0.701, 0.4907, 0.9095], ["Tb", 0.1703, 0.2575, 0.8099], ["Tb", 0.3457, 0.5098, 0.6762], ["O", 0.2617, 0.5815, 0.8653], ["Tb", 0.6344, 0.9069, 0.8084], ["O", 0.3636, 0.6835, 0.9602], ["Y", 0.5931, 0.4724, 0.8118], ["O", 0.1954, 0.2623, 0.8574], ["O", 0.6701, 0.3791, 0.9638], ["O", 0.8169, 0.9304, 0.8377], ["Y", 0.1281, 0.0464, 0.7457], ["O", 0.4155, 0.8154, 0.7908], ["O", 0.042, 0.851, 0.77], ["O", 0.0397, 0.1821, 0.7651], ["O", 0.8428, 0.3885, 0.8498], ["O", 0.8466, 0.1714, 0.6505], ["O", 0.6979, 0.3469, 0.6499], ["O", 0.4763, 0.9991, 0.9581], ["Tb", 0.326, 0.133, 0.8638], ["O", 0.2632, 0.735, 0.7185], ["O", 0.0086, 0.5556, 0.8992], ["O", 0.9074, 0.1856, 0.8761], ["O", 0.512, 0.65, 0.9058], ["O", 0.7591, 0.0862, 0.9628], ["Tb", 0.6687, 0.5037, 0.6751], ["O", 0.7738, 0.8657, 0.7754], ["Tb", 0.2162, 0.8829, 0.8038], ["Tb", 0.8309, 0.5759, 0.87], ["Y", 0.0449, 0.4055, 0.8674], ["O", 0.611, 0.9416, 0.8891], ["O", 0.7635, 0.271, 0.9161], ["O", 0.3786, 0.4485, 0.8056], ["Tb", 0.5372, 0.1453, 0.7971], ["O", 0.5224, 0.0015, 0.6502], ["O", 0.4561, 0.2523, 0.8263], ["O", 0.3448, 0.2362, 0.7429], ["Tb", 0.5535, 0.8731, 0.936], ["Y", 0.4543, 0.8959, 0.745], ["O", 0.132, 0.3558, 0.9165], ["O", 0.8775, 0.2186, 0.7106], ["Y", 0.7337, 0.4427, 0.743], ["Y", 0.5582, 0.2669, 0.9256], ["O", 0.5872, 0.0486, 0.833], ["Tb", 0.6841, 0.1754, 0.6789], ["Tb", 0.9572, 0.8764, 0.932], ["O", 0.5042, 0.5049, 0.6488], ["O", 0.6264, 0.5512, 0.7638], ["Tb", 0.6038, 0.5807, 0.9398], ["Y", 0.4017, 0.4859, 0.8707], ["Tb", 0.2925, 0.6014, 0.8069], ["Y", 0.2981, 0.9591, 0.9299], ["Y", 0.9044, 0.84, 0.8071], ["Y", 0.3328, 0.8508, 0.6764], ["Y", 0.0676, 0.373, 0.7413], ["Y", 0.9965, 0.8495, 0.6798], ["Tb", 0.8108, 0.0494, 0.744], ["O", 0.8537, 0.6489, 0.7151], ["Y", 0.6971, 0.1627, 0.8722], ["O", 0.6212, 0.5636, 0.8552], ["Tb", 0.6876, 0.7926, 0.8748], ["O", 0.4159, 0.4334, 0.9631], ["O", 0.1521, 0.8232, 0.6517], ["O", 0.6728, 0.7911, 0.9597], ["O", 0.6216, 0.8641, 0.7263], ["O", 0.5296, 0.5529, 0.708], ["O", 0.6548, 0.0634, 0.7708], ["O", 0.0758, 0.396, 0.8173], ["O", 0.1689, 0.35, 0.6498], ["O", 0.9352, 0.9682, 0.7151], ["O", 0.1592, 0.0415, 0.9048], ["Tb", 0.3906, 0.161, 0.7017], ["O", 0.6963, 0.3605, 0.7875], ["O", 0.8959, 0.7911, 0.8838], ["O", 0.0352, 0.4864, 0.9612], ["O", 0.1231, 0.6632, 0.7926], ["O", 0.0007, 0.0083, 0.6515], ["O", 0.8356, 0.6686, 0.9576], ["O", 0.9442, 0.4801, 0.7517], ["O", 0.854, 0.9735, 0.9094], ["O", 0.1285, 0.8309, 0.9577], ["O", 0.4846, 0.0298, 0.7058], ["Y", 0.7166, 0.7373, 0.7336], ["O", 0.4716, 0.1029, 0.8922], ["Tb", 0.2057, 0.5841, 0.9262], ["Y", 0.4018, 0.4478, 0.7479], ["O", 0.6251, 0.3225, 0.7059], ["O", 0.0335, 0.0756, 0.9592], ["O", 0.3504, 0.0101, 0.7692], ["O", 0.3394, 0.6789, 0.6519], ["Y", 0.869, 0.4946, 0.9375], ["Tb", 0.9203, 0.4724, 0.8047], ["Tb", 0.0812, 0.707, 0.7428], ["O", 0.8328, 0.6816, 0.651], ["O", 0.2584, 0.514, 0.7621], ["O", 0.2829, 0.9221, 0.8482], ["O", 0.5106, 0.7361, 0.8398], ["O", 0.4072, 0.3253, 0.9011], ["Tb", 0.9028, 0.1788, 0.9276], ["O", 0.353, 0.1568, 0.9573], ["Y", 0.4047, 0.8351, 0.8665], ["O", 0.3359, 0.8026, 0.9112], ["Y", 0.014, 0.1834, 0.6781], ["Y", 0.997, 0.0476, 0.8696], ["Y", 0.2444, 0.2503, 0.9342], ["O", 0.183, 0.9499, 0.7096], ["O", 0.8505, 0.6254, 0.8194], ["O", 0.197, 0.3524, 0.7085], ["O", 0.3523, 0.1735, 0.6557]]}, "definitions": "The barrier for holes is the channel's valence edge less the insulator's, and that for electrons is the insulator's conduction edge less the channel's. By our own rule, the glass's valence edge passes over one filled level for every 20 anions, which in oxides usually puts it 0.2 to 0.7 eV under the highest, and with nitrogen can put it further. Its conduction edge passes over up to as many empty levels that are spread over fewer than ten atoms.", "run_times": ["r²SCAN and HSE06 on the channel's crystal in our DFT code (4 atoms): 11 s on 16 vCPUs (Intel Xeon).", "melt, quench and vibrations of the glass with PET-MAD, 6 runs (95 atoms): 1,433 to 2,100 s each on 4 vCPUs (AMD EPYC).", "r²SCAN relaxation of the glass in our DFT code, 6 runs (95 atoms): 122 to 414 s each on 16 vCPUs (AMD EPYC, Intel Xeon).", "levels of the glass in our DFT code, once with HSE06 and twice with dielectric-dependent PBE0, 6 runs (95 atoms): 198 to 350 s each on 16 vCPUs (AMD EPYC, Intel Xeon).", "melt and quench of the insulator on the channel with PET-MAD, 10 runs (277 atoms): 621 to 1,674 s each on 16 vCPUs (AMD EPYC, Intel Xeon).", "r²SCAN relaxation of the stack in our DFT code, 10 runs (367 atoms): 305 to 1,172 s each on 16 vCPUs (AMD EPYC, Intel Xeon)."]}